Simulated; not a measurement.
{"formula": "Ba5Si3", "space_group": "P4/ncc", "property": "surface energy and work function", "of": {"face": "(1 0 0)", "termination": "Ba, with Ba at 0.25 Å and Si at 0.83 Å beneath it as cut"}, "method": {"name": "r²SCAN on a slab", "program": "dft", "known_error": "In our r²SCAN tests on four faces of Fe and Ni, work functions were 0.25 to 1.0 eV too low, and Fe's mean surface energy matched measurement; other magnets' are untested."}, "notes": ["The slab was started in the crystal's magnetic order, and no other was tried at the face.", "The surface stress is rough: in our test on one face of a metal, it went from 0.8 to 1.9 N/m with the mesh and the thickness.", "The cut breaks 14.2 Ba–Ba (3.73 to 4.16 Å) and 14.2 Ba–Si (3.48 to 3.68 Å) bonds per nm², for the two new faces together.", "The slab is bare and stoichiometric. A learned potential (PET-OMat) chose its cut and starting positions, from which r²SCAN relaxed it. A reconstruction may have been missed, and no other thickness was tried."], "caution": "The crystal's structure or ground state is in some doubt; see the notes after the results.", "values": {"surface_energy_J_per_m2": 0.58, "work_function_eV": 2.1, "tensile_surface_stress_averaged_over_directions_N_per_m": 0.2, "outer_atoms_move_out_from_slab_middle_A": {"Ba": -0.24}}, "structure": {"origin_choice": 2, "cell": {"a": 8.51, "c": 16.574}, "sites": [["Ba", "4c", 0.25, 0.25, 0.2166], ["Ba", "16g", 0.0515, 0.5813, 0.1096], ["Si", "4c", 0.25, 0.25, 0.0099], ["Si", "8f", 0.1486, 0.8514, 0.25]], "relaxed_in": "r²SCAN", "starting_structure": "a measured one from the Crystallography Open Database", "slab": {"atoms": 64, "thickness_A": 17.0, "surface_cell": {"a": 8.51, "b": 16.57, "gamma": 90.0}}}, "ground_state": {"method": "r²SCAN", "program": "dft", "energy_above_hull_meV_per_atom": 13, "magnetic_order": "ferromagnetic", "kind_of_order_is_decided_in_this_method": false}, "notes_on_the_results": {"notes": ["Another cut of this face gives 0.65 J/m².", "The remaining notes are on the crystal's structure and ground state.", "Learned potentials relaxed some other structures of this formula and put them higher, and DFT didn't calculate them, so one may still be lower.", "DFT often gives a metal weak moments that the real one lacks, so this one's may not be real."]}, "run_times": {"this_property": ["The learned potential PET-OMat, first guess at the structure, which DFT may not use (32 atoms): 8 s on 4 vCPUs (AMD EPYC).", "The learned potential PET-OMat, screening and relaxations of candidate slabs, 4 runs: from 71 s (at most 96 atoms, 1 face) to 4.8 min (at most 96 atoms, 12 faces) on 16 vCPUs, summing to 9.1 min.", "r²SCAN relaxation in a fixed cell, 4 runs (spin-polarised, cell with vacuum): from 53 s (32 atoms, 25 k-points, 4 steps) to 8.3 min (64 atoms, 15 k-points, 11 steps) on 16 vCPUs (AMD EPYC), summing to 22 min.", "r²SCAN single point, 7 runs (spin-polarised): from 50 s (32 atoms, 49 k-points, cell with vacuum) to 5.6 min (96 atoms, 15 k-points, cell with vacuum) on 16 vCPUs (AMD EPYC), summing to 21 min.", "Together these used 14 vCPU-hours.", "These runs were for 4 cuts of its faces together."]}}